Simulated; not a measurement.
{"formula": "Y2RuAl4Ge2", "space_group": "I4/mmm", "property": "electron–phonon coupling and superconductivity", "method": {"name": "Harmonic phonons and their coupling to the electrons by linear response in r²SCAN, without spin–orbit coupling, and then the isotropic Eliashberg equations, with an assumed μ* of 0.13, the conventional value (arXiv:cond-mat/9604124), which we take at the phonons' root mean square energy", "program": "dft", "known_error": "In our tests on 39 superconductors it gave 0.3 to 5.5 times the measured transition temperature, and typically 1.3 times, on 20 its λ was typically 1.5 times the value inferred from experiment, and a few metals that hardly superconduct, or don't, got transitions of up to 12 K."}, "notes": ["The mesh of phonons stands for a supercell 13 Å wide. The electrons' smearing of 0.4 eV, with which the phonons were calculated, can hide a weak charge-density wave. For the sums over the Fermi surface, the phonons and their coupling were interpolated onto a much denser mesh.", "Our own script gets the gap at 0 K, which is Δ and not 2Δ, from the isotropic transition by Mitrović's fit, the coherence length from that gap, and the penetration depth from λ and the plasma energy, as means over directions for a crystal without defects."], "caution": "Some of these results are doubtful; see the notes after them.", "structure": {"cell": {"a": 4.183, "c": 19.75}, "sites": [["Y", "4e", 0, 0, 0.184], ["Ru", "2a", 0, 0, 0], ["Al", "8g", 0, 0.5, 0.0675], ["Ge", "4e", 0, 0, 0.3355]], "relaxed_in": "r²SCAN", "starting_structure": "a guess, made by putting other elements into another crystal's structure, and relaxing or resizing it with learned potentials"}, "values": {"electron_phonon_coupling_lambda": 0.4, "lambda_by_the_element_that_moves": {"Y": 0.09, "Ru": 0.05, "Al": 0.16, "Ge": 0.09}, "three_lowest_branches_share_of_lambda_percent": 16, "most_strongly_coupled_share_of_the_zone_that_gives_half_of_lambda_percent": 44, "superconducting_temperature_K": 0.38, "superconducting_temperature_at_other_mu_star_K": {"0.10": 0.91, "0.16": 0.12}, "superconducting_temperature_anisotropic_K": 0.69, "superconducting_temperature_by_mcmillans_formula_K": 0.44, "superconducting_temperature_by_allen_and_dynes_formula_K": 0.45, "superconducting_gap_meV": 0.058, "london_penetration_depth_nm": 68, "coherence_length_nm": 1200, "sommerfeld_coefficient_with_phonon_enhancement_mJ_per_K2_per_mol_of_formula_units": 11, "states_of_both_spins_at_fermi_level_per_eV_per_atom": 0.36, "plasma_energy_eV": 3.4, "root_mean_square_fermi_speed_1e6_m_per_s": 0.48, "coupling_weighted_logarithmic_mean_phonon_energy_meV": 20, "coupling_weighted_root_mean_square_phonon_energy_meV": 24, "lambda_times_mean_square_phonon_energy_meV2": 230, "phonon_energy_below_which_half_of_lambda_lies_meV": 21, "highest_phonon_energy_meV": 52}, "ground_state": {"method": "r²SCAN", "program": "dft", "energy_above_hull_meV_per_atom": 0, "magnetic_order": "none"}, "notes_on_the_results": {"notes": ["The anisotropic transition temperature is from equations that let the gap vary over the Fermi surface, and follow the density of states away from the Fermi level. At a quarter of that temperature, the middle 90% of the states at the Fermi level have gaps of 0.041 to 0.126 meV, a spread of 98% of their mean. With a transition under 1 K, that spread is unsure, and isn't among the values.", "With an eighth of the points on the mesh for the Fermi surface, λ comes out within 1%, and the transition within 0.1 K. The full mesh's density of states is within 3% of the converged one. The phonons' own mesh wasn't refined. The phonons were calculated directly at none of the wavevectors that would double the primitive cell, so an instability there could be missed."]}, "run_times": {"this_property": ["r²SCAN single point, 2 runs (9 atoms): 7 s (64 k-points) and 16 s (576 k-points) on 4 vCPUs (Intel Xeon).", "r²SCAN relaxation (9 atoms, 243 k-points, 2 steps): 10 s on 4 vCPUs (Intel Xeon).", "r²SCAN DFPT electron–phonon coupling with its ground state, Boltzmann resistivity and Eliashberg equations (9 atoms, 243 k-points, 9-point q-mesh, 4,608-point fine k- and q-mesh): 17 min on 60 vCPUs (Intel Xeon).", "Together these used 17 vCPU-hours."]}}